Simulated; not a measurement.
{"formula": "MgRhGa2", "space_group": "Cmcm", "property": "plasma frequency and Fermi velocity", "method": {"name": "r²SCAN", "program": "The DFT code and BoltzTraP2 26.3.1", "known_error": "In our tests on 28 metals, its plasma frequencies missed the measured ones by 13% in the median and were mostly too high, most of all in the magnets Fe and FeSn, at 1.7 and 2.6 times the measured."}, "notes": ["BoltzTraP2 interpolated the bands from 306 irreducible k-points. The sums over the Fermi surface are at 300 K, without spin–orbit coupling. The plasma frequency is Drude's, unscreened. All electrons are taken to have one mean free path λ, which isn't calculated. Correlations that make electrons heavier are left out."], "caution": "The crystal's structure or ground state is in some doubt; see the notes after the results.", "structure": {"cell": {"a": 3.118, "b": 9.789, "c": 8.272}, "sites": [["Mg", "4c", 0, 0.0435, 0.25], ["Rh", "4c", 0, 0.7679, 0.25], ["Ga", "8f", 0, 0.3619, 0.0312]], "relaxed_in": "r²SCAN", "starting_structure": "a calculated one from the Alexandria database"}, "values": {"plasma_frequency_eV": 5.08, "rms_fermi_velocity_1e5_m_per_s": 6.72, "resistivity_times_mean_free_path_1e-16_ohm_m2": 13.9, "lowest_plasma_frequency_eV": 3.61, "highest_plasma_frequency_eV": 6.58, "resistivity_times_mean_free_path_along_best_axis_1e-16_ohm_m2": 9.47, "resistivity_times_mean_free_path_along_worst_axis_1e-16_ohm_m2": 22.4}, "ground_state": {"method": "r²SCAN", "program": "dft", "energy_above_hull_meV_per_atom": 44, "magnetic_order": "none"}, "notes_on_the_results": {"notes": ["The plasma frequency is 6.58 eV along c, 4.61 along b and 3.61 along a, with a root mean square of 5.08. On their own k-mesh, these sums have 0.35 states per eV and atom at the Fermi level.", "The resistivity times λ is 9.47 × 10⁻¹⁶ Ω m² along c, 15.4 along b and 22.4 along a, with a harmonic mean of 13.9.", "The remaining notes are on the crystal's structure and ground state.", "The crystal's relaxation moved far from the starting structure.", "The crystal lies 44 meV per atom above another structure of this formula, one built by analogy with a form of MgCoGa₂, in space group P2_1/c."]}, "run_times": {"this_property": ["r²SCAN single point with band energies (8 atoms, 432 k-points, bands at 120 k-points): 24 s on 4 vCPUs (Intel Xeon).", "r²SCAN single point with band energies, 2 runs (8 atoms, 432 k-points): 12 s (bands at 306 k-points) and 16 s (bands at 320 k-points) on 16 vCPUs (Intel Xeon).", "BoltzTraP2, band interpolation and Boltzmann transport, 2 runs (8 atoms, 5 bands): 6 s (306 irreducible k-points) and 8 s (120 irreducible k-points) on 4 vCPUs (AMD EPYC).", "Together these used 10 vCPU-minutes."]}}